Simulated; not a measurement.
{"formula": "IrAuZn2", "space_group": "P4/mmm", "property": "optical response and colour of a metal", "method": {"name": "r²SCAN", "program": "dft", "known_error": "In our tests on 21 metals, its reflectance near 633 nm missed the measured one by 4 percentage points in the median, but by 19 to 28 in copper, TiN and AuAl₂, and in an earlier test by 38 in VN."}, "notes": ["The spectrum is that of independent particles, without local fields or spin–orbit coupling. The free electrons' damping isn't calculated, but taken as 0.1 eV. The transitions between bands are smeared by 0.1 eV, and their lifetimes, which would smooth peaks and dips, are left out.", "A reflectance is a flat surface's at normal incidence, and the colour is that of its mirror reflection in daylight. They and ε are means over polarisations. The film is free-standing and has that mean ε, and the sunlight is AM1.5G. The sphere is far smaller than the wavelength, and a value for a range is a mean over photon energy.", "r²SCAN puts the filled d bands of Au too high, so any transitions from them begin too low, in a true metal by some tenths of an eV.", "The lowest plasmon is taken as the first energy at which ε₁ rises through zero with an ε₂ under 2, or under 5 if that zero is sharp. The strongest peak of energy loss can lie far higher. Over 8 eV ε₁ often grazes zero, so the plasmon can be many eV wide, and another zero could have counted. Its energy hasn't been tested against measurement."], "structure": {"cell": {"a": 4.062, "c": 3.49}, "sites": [["Ir", "1a", 0, 0, 0], ["Au", "1c", 0.5, 0.5, 0], ["Zn", "2e", 0, 0.5, 0.5]], "relaxed_in": "r²SCAN", "starting_structure": "a calculated one from the Alexandria database"}, "values": {"unscreened_plasma_energy_of_free_electrons_eV": 5.11, "least_unscreened_plasma_energy_over_polarisations_eV": 4.6, "polarisation_of_plasmon_and_onset": "along c", "lowest_plasmon_eV": 13.79, "interband_onset_eV": null, "reflectance_percent": {"450 nm": 49, "550 nm": 52, "633 nm": 50, "650 nm": 50}, "permittivity_at_633_nm": {"ε1": 2.4, "ε2": 19}, "interband_ε2": {"0.5 eV": 61, "0.75 eV": 36, "1 eV": 25, "1.25 eV": 18, "1.5 eV": 17, "2 eV": 18, "3 eV": 14, "5 eV": 8.7}, "colour_CIELAB": {"L*": 77, "a*": -1, "b*": 2, "C*": 2}, "sunlight_absorbed_by_an_opaque_piece_percent": 42, "daylight_through_a_10_nm_film_percent": 25, "width_of_hyperbolic_range_eV": 0.0, "absorption_of_a_small_sphere_in_water_um2_per_um3": {"400 to 700 nm": 15, "700 to 1350 nm": 6.8}, "mean_interband_ε2_from_800_to_2500_nm": 29}, "ground_state": {"method": "r²SCAN", "program": "dft", "energy_above_hull_meV_per_atom": 7, "magnetic_order": "none"}, "notes_on_the_results": {"notes": ["The free electrons' plasma energy is 5.11 eV (4.6 across c and 6.0 along c). The plasmon is given for light polarised along c, where the crystal conducts best. That polarisation's ε₁ first rises through zero at 1.38 eV, but with an ε₂ of 13 that is too damped to count as a plasmon. The lowest zero that is sharp, or has little loss, is the plasmon at 13.79 eV.", "Up to 8 eV, the mean ε₂ of the transitions between bands has a local peak of 66 at 0.4 eV. For light polarised along c, the ε₂ of the transitions between bands is already over 1 at 0.3 eV, the lowest energy that is looked at, so no onset is given. A clear window, in which it stays under 1 just above the plasmon, is looked for only where the plasmon lies under 5 eV.", "At 633 nm, depending on the polarisation, it reflects 51% across c and 49% along c, a contrast of 3 points by the unrounded values.", "The absorption of a small sphere of it in water has no strong, clear peak between 0.5 and 5 eV, but rises to 57 μm² per μm³ by 5 eV. The sphere's plasmon needs ε₁ near −3.5 and a small ε₂.", "From 3.23 eV to 4.59 eV, ε₁ is negative for one polarisation and positive for another, and that is the widest of several such stretches. But to count as hyperbolic it has to be larger in size than ε₂ in both, and no such range is 0.05 eV wide. Within that stretch it comes nearest at 3.60 eV, where ε is 1.6 + 11i across c and −4.3 + 14i along c."]}, "run_times": {"this_property": ["r²SCAN single point with independent-particle optics (4 atoms, 1,008 k-points, 24 empty bands): 8.9 min on 4 vCPUs (AMD EPYC)."]}}